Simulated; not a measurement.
{"guest": "W", "face": "CoSi(100)", "about": "W in place of Si, from the face inwards. That bears on whether it gathers at the face of a growing film of CoSi, or is buried in it. The face was cut from the crystal with a = 4.42 Å, with Co and Si outermost. In r²SCAN+rVV10 a thinner clean slab has a lower magnetic state, which isn't used.", "method": "Plane-wave PAW DFT in VASP 6.6.1, with its usual datasets at 450 eV. rev-vdW-DF2 made the structures, from the proposals of the learned potential PET-MAD. RPBE, BEEF-vdW and r²SCAN+rVV10 are single points on those, with all lengths scaled to each one's own lattice. The face is an ideal one, in a small cell with no other defect, and energies are electronic unless they say otherwise. The slab is Co40Si40, 9.7 Å thick with its lowest 24 atoms held, in a cell of 0.78 nm² by 23.3 Å. Its k-mesh is 3×3 for structures and 4×4 shifted for energies, which are extrapolated from a Gaussian smearing of 0.2 eV, and have a dipole correction. The slab's runs have no spin, and each state was tested for a magnet from one start in rev-vdW-DF2. Against rev-vdW-DF2's, lengths are +0.9% in RPBE, +0.3% in BEEF-vdW, -0.9% in r²SCAN+rVV10. The guest is counted from solid W, and the atom that it replaces from solid Si, which needn't be in equilibrium with this compound.", "search": "One Si atom was replaced in each of 4 of its planes. At each site, PET-MAD relaxed 32 starts up to 1.5 Å off the site, and DFT the lowest one or two that stayed within 2.4 Å of it and left the other atoms on theirs. Any structure in which whole planes of the film had slid was set aside, even if lower, since these values are for the unfaulted film. The guest may be lower between the atoms, on top of the face, or where a neighbour has filled the site, none of which is sought here, and nor is any barrier.", "known_errors": ["Our check against measurements, mostly quoted ones, had only lone atoms in pure metals, with no halogen and only two on a lattice site. It added the interstitials' zero-point energies. For the deepest H's energy against the enthalpy of solution in the bulk, in 14 cases (H), rev-vdW-DF2 was off by a mean 0.11 eV (24% of their mean size), and by 21% in the changes between them, which met our mark. The first figure is 42% in RPBE, 52% in BEEF-vdW and 23% in r²SCAN+rVV10. For the face's state against the deepest, beside the enthalpy of segregation, in 15 cases (C, S, Si and H), rev-vdW-DF2 was off by a mean 0.29 eV (23% of their mean size), and by 56% in the changes between them, which missed our mark. The first figure is 25% in RPBE, 25% in BEEF-vdW and 30% in r²SCAN+rVV10. Those on a lattice site were off by 0.70 eV (50%) and 0.75 eV (79%), against measurements that we had marked beforehand as weak.", "In random samples, the differences between a case's states and tops moved by a mean 0.01 eV (1% of their mean size) and at most 0.10 eV, in 174 cases, with two more k-points each way in rev-vdW-DF2. Lone atoms' formation energies then moved by a mean 0.01 eV (1% of their mean size) and at most 0.14 eV, in 171 cases. The Bader charges' grid wasn't tested.", "Our DFT code, a second code with its own datasets, differed on the energies between states and tops by a mean 0.02 eV (1% of their mean size) and at most 0.14 eV, in 122 cases, and in r²SCAN+rVV10 by a mean 0.02 eV (1% of their mean size) and at most 0.15 eV, in 122 cases. It didn't repeat the formation energies.", "On lattice sites, a larger slab moved those differences in rev-vdW-DF2 by a mean 0.11 eV (13% of their mean size) and at most 0.53 eV, in 18 cases, and the formation energies by a mean 0.09 eV (5% of their mean size) and at most 0.59 eV, in 20 cases.", "Between the atoms, a larger slab moved those differences in rev-vdW-DF2 by a mean 0.08 eV (4% of their mean size) and at most 0.37 eV, in 9 cases, and the formation energies by a mean 0.05 eV (4% of their mean size) and at most 0.20 eV, in 9 cases.", "With three times the starts, on the same potential, 1 of 119 states and 1 of 15 tops were new or over 0.05 eV lower."], "sites": [{"site_under_the_outermost_atoms_Å": 0.0, "the_guest_lies": "in the site", "formation_energy_eV": {"rev-vdW-DF2": 2.26, "RPBE": 2.23, "BEEF-vdW": 2.32, "r²SCAN+rVV10": 2.45, "range": "0.22 eV, 10% of their mean size", "signs": "agree"}, "energy_over_that_at_4.4_Å_eV": {"rev-vdW-DF2": 0.17, "RPBE": 0.14, "BEEF-vdW": 0.15, "r²SCAN+rVV10": 0.05, "range": "0.12 eV, 94% of their mean size", "signs": "agree"}, "in_rev-vdW-DF2": {"move_off_the_site_Å": 0.17, "height_over_the_clean_face's_outermost_atoms_Å": 0.12, "nearest_neighbours_Å": {"Co": [2.38, 2.4, 2.41, 2.41, 2.44], "Si": [2.67, 2.71, 2.78]}, "bader_charge_e": 0.54, "largest_move_of_a_film_atom_Å": 0.1, "it_and_its_neighbours_Å": "W 0.00 0.00 0.12; Co 2.16 0.00 -0.87; Co -0.95 -2.20 -0.06; Co -0.02 -0.91 -2.11; Co -0.94 2.21 -0.06; Co -2.24 -0.02 -0.85; Si 1.30 2.22 -0.58; Si 1.28 -2.29 -0.56; Si -0.89 1.33 -2.16"}}, {"site_under_the_outermost_atoms_Å": 0.6, "the_guest_lies": "in the site", "formation_energy_eV": {"rev-vdW-DF2": 1.74, "RPBE": 1.74, "BEEF-vdW": 1.79, "r²SCAN+rVV10": 1.93, "range": "0.19 eV, 11% of their mean size", "signs": "agree"}, "energy_over_that_at_4.4_Å_eV": {"rev-vdW-DF2": -0.35, "RPBE": -0.35, "BEEF-vdW": -0.38, "r²SCAN+rVV10": -0.48, "range": "0.13 eV, 33% of their mean size", "signs": "agree"}, "in_rev-vdW-DF2": {"move_off_the_site_Å": 0.05, "height_over_the_clean_face's_outermost_atoms_Å": -0.67, "nearest_neighbours_Å": {"Co": [2.32, 2.38, 2.41, 2.43, 2.46, 2.51], "Si": [2.71, 2.72, 2.76, 2.81]}, "bader_charge_e": 0.66, "largest_move_of_a_film_atom_Å": 0.12, "it_and_its_neighbours_Å": "W 0.00 0.00 -0.67; Co -2.22 0.01 0.03; Co 2.29 0.07 -0.03; Co 0.94 -2.22 -0.84; Co 0.90 2.25 -0.84; Co -1.33 1.38 -2.21; Co 0.01 -0.89 -3.01; Si -1.36 -2.21 0.09; Si -1.37 2.23 0.08; Si -2.16 -0.85 -2.16; Si 0.89 1.36 -2.96"}}, {"site_under_the_outermost_atoms_Å": 3.0, "the_guest_lies": "in the site", "formation_energy_eV": {"rev-vdW-DF2": 2.04, "RPBE": 2.04, "BEEF-vdW": 2.12, "r²SCAN+rVV10": 2.34, "range": "0.30 eV, 14% of their mean size", "signs": "agree"}, "energy_over_that_at_4.4_Å_eV": {"rev-vdW-DF2": -0.06, "RPBE": -0.05, "BEEF-vdW": -0.05, "r²SCAN+rVV10": -0.07, "range": "0.02 eV, of values near zero", "signs": "agree"}, "in_rev-vdW-DF2": {"move_off_the_site_Å": 0.04, "height_over_the_clean_face's_outermost_atoms_Å": -2.95, "nearest_neighbours_Å": {"Co": [2.41, 2.41, 2.42, 2.43, 2.44, 2.46, 2.46], "Si": [2.69, 2.75, 2.76, 2.77, 2.78, 2.85]}, "bader_charge_e": 0.72, "largest_move_of_a_film_atom_Å": 0.17, "it_and_its_neighbours_Å": "W 0.00 0.00 -2.95; Co -0.93 -2.22 -3.01; Co 2.27 0.05 -2.14; Co -2.25 0.07 -2.08; Co -0.09 1.00 -0.75; Co -0.95 2.25 -2.98; Co 1.40 -1.37 -4.43; Co 0.01 0.92 -5.24; Si 1.39 -2.17 -2.18; Si -0.84 -1.36 -5.19; Si 2.19 0.86 -4.39; Si 1.34 2.28 -2.13; Si -2.23 0.88 -4.35; Si -0.91 -1.28 -0.58"}}, {"site_under_the_outermost_atoms_Å": 4.4, "the_guest_lies": "in the site", "formation_energy_eV": {"rev-vdW-DF2": 2.09, "RPBE": 2.09, "BEEF-vdW": 2.17, "r²SCAN+rVV10": 2.4, "range": "0.31 eV, 14% of their mean size", "signs": "agree"}, "in_rev-vdW-DF2": {"move_off_the_site_Å": 0.14, "height_over_the_clean_face's_outermost_atoms_Å": -4.3, "nearest_neighbours_Å": {"Co": [2.39, 2.41, 2.41, 2.42, 2.46, 2.46, 2.46], "Si": [2.69, 2.72, 2.72, 2.77, 2.77, 2.8]}, "bader_charge_e": 0.71, "largest_move_of_a_film_atom_Å": 0.25, "it_and_its_neighbours_Å": "W 0.00 0.00 -4.30; Co 0.00 -0.91 -2.09; Co -0.95 2.21 -4.34; Co 2.22 -0.03 -5.24; Co 1.37 1.40 -2.87; Co -2.26 -0.05 -5.26; Co -0.04 -0.97 -6.56; Co -0.97 -2.26 -4.37; Si 1.35 2.16 -5.17; Si -0.88 1.37 -2.12; Si 2.17 -0.88 -2.91; Si -2.26 -0.89 -2.97; Si 1.31 -2.28 -5.19; Si -0.91 1.31 -6.60"}}], "doubts": ["Some of these results are doubtful; see the notes after them."], "notes_on_the_results": {"doubts": ["The clean slab may be a magnet, as its test with spin gave no usable energy."]}, "run_times": ["rev-vdW-DF2 single points on a crystal at several volumes in VASP, 3 runs (1 to 8 atoms): 395 to 525 s each on 16 vCPUs (AMD EPYC).", "RPBE single points on a crystal at several volumes in VASP, 3 runs (1 to 8 atoms): 21 to 93 s each on 16 vCPUs (AMD EPYC).", "BEEF-vdW single points on a crystal at several volumes in VASP, 3 runs (1 to 8 atoms): 228 to 598 s each on 16 vCPUs (AMD EPYC, Intel Xeon).", "r²SCAN+rVV10 single points on a crystal at several volumes in VASP, 3 runs (1 to 8 atoms): 94 to 367 s each on 16 vCPUs (AMD EPYC).", "a search with the learned potential PET-MAD, 5 runs (80 atoms): 43 to 114 s each on 16 vCPUs (AMD EPYC).", "rev-vdW-DF2 relaxation of a slab in VASP, with the learned potential PET-MAD choosing the steps, 6 runs (80 atoms): 841 to 1,360 s each on 16 vCPUs (AMD EPYC).", "rev-vdW-DF2 single point on a slab in VASP, with Bader's charges by critic2, 5 runs (80 atoms): 677 to 1,111 s each on 16 vCPUs (AMD EPYC).", "RPBE, BEEF-vdW and r²SCAN+rVV10 single points on a slab in VASP, 5 runs (80 atoms): 2,099 to 3,239 s each on 16 vCPUs (AMD EPYC, Intel Xeon).", "rev-vdW-DF2 test for spin in VASP, 5 runs (80 atoms): 2,205 to 7,909 s each on 16 vCPUs (AMD EPYC, Intel Xeon)."]}